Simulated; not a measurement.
{"formula": "La4ZnSn8", "space_group": "Pmm2", "property": "electric field gradients and quadrupole couplings", "method": {"name": "r²SCAN", "program": "dft", "known_error": "In our tests on 74 crystals, 83 quadrupole couplings of various elements lay typically 10% from the measured ones, and within 25% four times in five, though small ones can be far off."}, "notes": ["The gradients are for atoms at rest. Vzz is the tensor's principal value of largest size. A coupling is the size of eQVzz/h, for the isotope's tabulated quadrupole moment Q (Stone, IAEA, INDC(NDS)-0833, 2021). A site's number counts its element's sites in the structure's order.", "Spin–orbit coupling is left out, which can move the gradients at and beside Sn. In our tests it moved some heavy elements' by next to nothing, and Bi's in Bi₂Se₃ by over half."], "values": {"sites": {"La1": {"Vzz_1e21_V_per_m2": -4.3, "asymmetry": 0.55, "Vzz_axis": "along a", "isotope": "139La", "quadrupole_coupling_size_MHz": 21.4, "highest_NQR_line_MHz": 4.45}, "La2": {"Vzz_1e21_V_per_m2": -3.01, "asymmetry": 0.18, "Vzz_axis": "along a", "isotope": "139La", "quadrupole_coupling_size_MHz": 15.0, "highest_NQR_line_MHz": 3.2}, "La3": {"Vzz_1e21_V_per_m2": -2.13, "asymmetry": 0.17, "Vzz_axis": "along a", "isotope": "139La", "quadrupole_coupling_size_MHz": 10.6, "highest_NQR_line_MHz": 2.27}, "La4": {"Vzz_1e21_V_per_m2": -3.05, "asymmetry": 0.43, "Vzz_axis": "along a", "isotope": "139La", "quadrupole_coupling_size_MHz": 15.2, "highest_NQR_line_MHz": 3.19}, "Zn": {"Vzz_1e21_V_per_m2": -0.44, "asymmetry": 0.63, "isotope": "67Zn", "quadrupole_coupling_size_MHz": 1.28, "highest_NQR_line_MHz": 0.361}, "Sn1": {"Vzz_1e21_V_per_m2": -22.8, "asymmetry": 0.11}, "Sn2": {"Vzz_1e21_V_per_m2": -10.3, "asymmetry": 0.05}, "Sn3": {"Vzz_1e21_V_per_m2": -16.8, "asymmetry": 0.59}, "Sn4": {"Vzz_1e21_V_per_m2": -21.0, "asymmetry": 0.15}, "Sn5": {"Vzz_1e21_V_per_m2": -22.8, "asymmetry": 0.48}, "Sn6": {"Vzz_1e21_V_per_m2": -19.8, "asymmetry": 0.48}, "Sn7": {"Vzz_1e21_V_per_m2": -14.4, "asymmetry": 0.52}, "Sn8": {"Vzz_1e21_V_per_m2": -24.0, "asymmetry": 0.1}}}, "structure": {"cell": {"a": 4.447, "b": 4.58, "c": 18.405}, "sites": [["La", "1a", 0, 0, 0], ["La", "1b", 0, 0.5, 0.4894], ["La", "1c", 0.5, 0, 0.2062], ["La", "1d", 0.5, 0.5, 0.7022], ["Zn", "1a", 0, 0, 0.772], ["Sn", "1a", 0, 0, 0.3524], ["Sn", "1a", 0, 0, 0.6321], ["Sn", "1b", 0, 0.5, 0.1564], ["Sn", "1b", 0, 0.5, 0.8584], ["Sn", "1c", 0.5, 0, 0.5318], ["Sn", "1c", 0.5, 0, 0.8588], ["Sn", "1d", 0.5, 0.5, 0.0539], ["Sn", "1d", 0.5, 0.5, 0.3433]], "relaxed_in": "r²SCAN", "starting_structure": "a calculated one from the Alexandria database"}, "ground_state": {"method": "r²SCAN", "program": "dft", "energy_above_hull_meV_per_atom": 14, "magnetic_order": "none"}, "notes_on_the_results": {"notes": ["At Zn, Sn1, Sn2, Sn3, Sn4, Sn5, Sn6, Sn7 and Sn8, a coarser mesh of k-points may change the gradient by up to a quarter, or by 0.04 × 10²¹ V/m² where it is small."]}, "run_times": {"this_property": ["r²SCAN single point with electric field gradients, 2 runs (13 atoms): 23 s (224 k-points) and 36 s (504 k-points) on 16 vCPUs (AMD EPYC)."]}}